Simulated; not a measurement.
{"material": "amorphous SiO₂/largely crystalline HfO₂ with an oxide layer of 75% Nb and 25% Ca", "family": "dipole layers between amorphous silica and largely crystalline hafnia", "design": {"dopant": "Ca", "codopant": "Nb", "share": 75}, "added_cations_1e14_per_cm2": {"Ca": 1.81, "Nb": 5.44}, "method": "Learned potentials made this structure. NEP89 quenched the two films, and PET-MAD relaxed them, and then, with every mass set to 25 u, melted the middle of the stack at 5000 K, held it at 3200 K for 4.5 ps, cooled it to 1400 K in 9 ps and then to 100 K, and relaxed it. r²SCAN at 500 eV (PAW, Γ point, dipole correction) then relaxed it for up to 12 steps, towards 0.12 eV/Å. Atoms tagged 0 stayed where the potentials put them, and those tagged 2 moved as one body. The undoped stacks' and crystalline oxides' values were calculated beforehand in the DFT code, with the same PAW files. A threshold shift is the vacuum step of a blank, which is the same stack with a layer of HfO₂, less this stack's.", "check_against_measurements": "This method missed its check: for six elements, differences between mean shifts were 0.32 V off, where 0.25 was allowed and predicting no change gives 0.44. That supports a large change's direction, and not its size. The other quantities are unchecked. No measured shift was compared for Ca. No measured shift was compared for Nb.", "limits": "There is no silicon channel, gate metal or fixed charge, and the layer was put at the interface by hand. The potentials have no explicit long-range electrostatics. PET-MAD's energies favour large dipoles more than r²SCAN's do, so it probably exaggerates differences between layers. The slab's free faces can set its gap. The melt's height is fixed by an assumed volume for each oxide, which the added thickness mostly repeats.", "note": "This is one small glass. Its step scatters from glass to glass by 0.6 to 1.2 V, depending on the layer, so only the mean of many is a prediction. A state's shares are as the DFT code divides it among the atoms, and another division would give other shares.", "zero_of_the_shifts": "The blank only adds HfO₂ to HfO₂, which should shift nothing, yet its vacuum step lies 0.26 ± 0.05 V from that of the stack with no layer, for an unknown cause. So the zero of these shifts is unsure by about that much, and those from the blank were mostly more negative than the measured ones.", "threshold_shift_of_all_cells_V": {"mean": -0.289, "standard_error": 0.073, "cells": 126, "mean_from_the_stack_with_no_layer": -0.029}, "r2SCAN": {"vacuum_step_hafnia_less_silica_eV": -1.221, "slab_gap_eV": 3.229, "highest_filled_state_shares": {"O": 0.95, "Si": 0.0, "Hf": 0.04, "Nb": 0.0, "Ca": 0.0}, "lowest_empty_state_shares": {"O": 0.33, "Si": 0.01, "Hf": 0.02, "Nb": 0.64, "Ca": 0.0}, "threshold_shift_V": -0.64, "largest_force_left_eV_per_angstrom": 0.076, "dopants": {"Ca": {"effective_coordination_number": 5.38, "oxygen_bond_angstrom": 2.418, "share_of_its_oxygens_on_Si": 0.25, "share_of_its_oxygens_on_Hf": 0.75}, "Nb": {"effective_coordination_number": 4.82, "oxygen_bond_angstrom": 1.92, "share_of_its_oxygens_on_Si": 0.37, "share_of_its_oxygens_on_Hf": 0.52}}, "Si_O_Si_bridges": 42, "oxygens_on_one_Si": 12, "O_O_bonds": 0}, "structure_from_the_learned_potentials": {"cell_angstrom": [10.5, 10.5, 29.0], "elements": "O O O O Si O Si O O O O O Si O O Si Si Si O Si Si O O O Si O Si O O Si O O O Si O O O O O Si Si O O Si O O O O O Si Si O O O O O O Si Si O Si O O O Si Si O O Si O O Si O Hf Hf O O O O O O O O O O O O Hf O O Hf Hf O O O Hf Hf O O Hf O Hf Hf O Hf Hf Hf Hf O O Hf O Hf O O O O O O O O O O Hf O O O O Hf Hf Hf Hf O O O O Hf O Hf O O Hf O O O O O O O O O Nb O O O O Nb O O Nb Ca Nb O O O O Ca Nb Nb", "tags": "0100111100100001010001101111000100100000111011001000101111110001101011012121122222111221122212221112111211211122221211112111212221121222222121111111111111111111111111111", "positions_angstrom": [[7.958, 3.794, 7.483], [6.219, 8.426, 9.802], [5.118, 6.359, 5.183], [9.864, 5.05, 5.932], [2.859, 9.819, 9.326], [0.791, 2.943, 9.635], [4.462, 4.0, 10.316], [6.087, 10.068, 11.749], [9.252, 0.925, 7.634], [0.346, 1.408, 5.501], [9.565, 7.616, 12.926], [6.62, 9.999, 7.497], [1.799, 3.466, 8.445], [5.679, 4.941, 7.272], [5.818, 0.955, 5.324], [1.462, 8.184, 11.25], [1.825, 1.175, 6.179], [5.968, 8.487, 11.403], [1.164, 7.209, 6.39], [4.845, 2.131, 5.875], [5.746, 4.946, 5.639], [5.922, 3.838, 9.523], [3.74, 6.394, 13.783], [1.703, 10.051, 6.184], [0.954, 1.486, 10.35], [4.584, 7.874, 11.874], [8.179, 4.829, 14.177], [9.571, 5.083, 15.025], [5.318, 7.782, 7.512], [0.31, 5.913, 6.964], [3.46, 8.271, 5.838], [4.605, 3.034, 11.628], [8.858, 8.914, 8.663], [5.643, 9.071, 8.446], [2.736, 8.959, 10.661], [2.117, 8.838, 8.263], [7.311, 4.863, 5.174], [4.976, 3.59, 5.123], [1.847, 2.175, 7.467], [2.095, 8.552, 6.665], [9.554, 7.536, 9.27], [0.798, 9.239, 12.278], [7.684, 0.549, 9.793], [9.296, 1.217, 6.005], [7.259, 5.877, 15.094], [3.242, 3.75, 9.22], [4.357, 10.012, 8.764], [9.771, 6.56, 7.989], [8.671, 6.791, 10.415], [6.4, 3.652, 7.956], [5.002, 7.804, 5.912], [8.697, 2.614, 5.429], [0.435, 7.812, 10.069], [8.28, 0.032, 5.455], [10.257, 0.447, 9.952], [7.028, 1.972, 11.999], [4.16, 5.459, 11.043], [9.009, 0.049, 8.97], [7.31, 0.561, 11.368], [2.081, 6.868, 11.988], [6.719, 10.214, 5.86], [3.318, 1.574, 5.601], [5.481, 2.404, 7.385], [1.065, 1.767, 11.954], [1.499, 1.429, 13.499], [8.514, 4.124, 5.986], [2.28, 0.774, 9.713], [6.064, 8.851, 5.235], [8.453, 6.834, 12.03], [7.08, 7.669, 12.229], [1.253, 4.799, 7.696], [3.71, 6.552, 12.167], [6.263, 2.337, 22.054], [8.968, 9.346, 19.771], [7.728, 2.334, 23.446], [8.267, 9.284, 14.581], [10.146, 4.106, 20.254], [1.01, 5.837, 22.057], [1.01, 9.341, 22.053], [1.013, 2.34, 22.063], [8.986, 9.35, 21.856], [3.774, 7.591, 23.812], [6.67, 0.109, 16.507], [1.973, 2.587, 14.522], [7.583, 4.092, 19.99], [6.58, 4.082, 23.876], [3.737, 9.351, 21.857], [0.92, 7.743, 18.338], [5.148, 9.306, 18.279], [3.772, 4.089, 23.823], [5.15, 7.585, 22.347], [7.732, 5.834, 23.445], [7.245, 2.407, 18.214], [1.335, 7.59, 23.866], [8.988, 2.338, 21.864], [5.144, 0.587, 22.346], [6.053, 4.05, 18.457], [0.092, 7.23, 16.482], [2.427, 0.62, 19.661], [10.394, 0.59, 22.348], [10.145, 7.489, 20.113], [3.466, 2.861, 16.015], [3.507, 9.331, 19.643], [6.585, 7.585, 23.872], [3.356, 5.883, 19.803], [5.998, 7.408, 18.376], [7.733, 9.338, 23.442], [6.031, 0.73, 18.372], [10.015, 0.631, 20.264], [4.918, 0.698, 20.155], [2.482, 5.837, 23.442], [6.26, 9.336, 22.057], [2.481, 2.338, 23.451], [9.02, 4.089, 23.82], [4.662, 2.301, 18.04], [1.328, 0.587, 23.875], [2.24, 4.019, 20.068], [3.065, 0.718, 16.225], [10.166, 2.554, 18.257], [7.623, 0.336, 19.514], [9.019, 0.586, 23.821], [2.348, 7.625, 19.993], [4.872, 7.555, 20.18], [8.632, 5.801, 19.787], [6.577, 0.587, 23.872], [5.365, 7.289, 16.162], [3.77, 0.59, 23.819], [1.332, 4.091, 23.877], [10.397, 7.59, 22.344], [8.761, 2.269, 19.685], [8.843, 6.28, 16.534], [10.396, 4.086, 22.352], [4.724, 5.808, 18.345], [8.987, 5.84, 21.86], [9.024, 7.591, 23.813], [3.74, 5.835, 21.86], [2.481, 9.342, 23.441], [3.737, 2.342, 21.865], [5.144, 4.083, 22.351], [7.298, 5.688, 18.008], [6.261, 5.833, 22.06], [3.45, 2.31, 19.736], [9.791, 5.385, 18.146], [4.853, 3.99, 20.153], [10.141, 9.341, 18.211], [7.56, 3.348, 14.127], [2.747, 0.359, 13.388], [5.16, 9.362, 14.567], [1.815, 5.767, 18.296], [3.166, 4.872, 15.663], [5.504, 4.752, 13.584], [5.821, 2.95, 13.195], [2.331, 9.071, 17.983], [7.607, 7.65, 19.672], [8.342, 5.343, 12.629], [7.651, 8.015, 16.975], [9.729, 9.588, 13.304], [0.212, 0.531, 14.115], [8.657, 10.399, 12.086], [4.968, 5.635, 15.247], [1.105, 0.604, 17.827], [0.852, 4.086, 18.67], [5.384, 4.119, 16.362], [2.183, 2.913, 17.77], [4.815, 2.161, 14.509], [2.251, 8.549, 15.034], [1.512, 6.352, 14.787], [3.362, 9.928, 14.89], [6.736, 9.04, 15.622]]}, "structure_after_r2SCAN": {"cell_angstrom": [10.5, 10.5, 29.0], "elements": "O O O O Si O Si O O O O O Si O O Si Si Si O Si Si O O O Si O Si O O Si O O O Si O O O O O Si Si O O Si O O O O O Si Si O O O O O O Si Si O Si O O O Si Si O O Si O O Si O Hf Hf O O O O O O O O O O O O Hf O O Hf Hf O O O Hf Hf O O Hf O Hf Hf O Hf Hf Hf Hf O O Hf O Hf O O O O O O O O O O Hf O O O O Hf Hf Hf Hf O O O O Hf O Hf O O Hf O O O O O O O O O Nb O O O O Nb O O Nb Ca Nb O O O O Ca Nb Nb", "tags": "0100111100100001010001101111000100100000111011001000101111110001101011012121122222111221122212221112111211211122221211112111212221121222222121111111111111111111111111111", "positions_angstrom": [[7.958, 3.794, 7.483], [6.203, 8.376, 9.786], [5.118, 6.359, 5.183], [9.864, 5.05, 5.932], [2.863, 9.804, 9.333], [0.811, 2.935, 9.645], [4.458, 3.894, 10.25], [6.06, 9.949, 11.752], [9.252, 0.925, 7.634], [0.346, 1.408, 5.501], [9.57, 7.378, 12.851], [6.62, 9.999, 7.497], [1.799, 3.466, 8.445], [5.679, 4.941, 7.272], [5.818, 0.955, 5.324], [1.461, 8.097, 11.167], [1.825, 1.175, 6.179], [5.942, 8.372, 11.386], [1.164, 7.209, 6.39], [4.845, 2.131, 5.875], [5.746, 4.946, 5.639], [5.943, 3.803, 9.518], [3.639, 6.163, 13.672], [1.703, 10.051, 6.184], [0.93, 1.456, 10.326], [4.558, 7.734, 11.832], [8.076, 4.587, 13.951], [9.476, 4.786, 14.785], [5.318, 7.782, 7.512], [0.31, 5.913, 6.964], [3.46, 8.271, 5.838], [4.515, 2.842, 11.487], [8.858, 8.914, 8.663], [5.643, 9.071, 8.446], [2.743, 8.915, 10.65], [2.117, 8.838, 8.263], [7.311, 4.863, 5.174], [4.976, 3.59, 5.123], [1.847, 2.175, 7.467], [2.095, 8.552, 6.665], [9.535, 7.529, 9.244], [0.721, 9.1, 12.184], [7.651, 0.461, 9.758], [9.296, 1.217, 6.005], [7.17, 5.65, 14.864], [3.264, 3.717, 9.135], [4.357, 10.012, 8.764], [9.771, 6.56, 7.989], [8.638, 6.759, 10.344], [6.4, 3.652, 7.956], [5.002, 7.804, 5.912], [8.697, 2.614, 5.429], [0.447, 7.758, 9.979], [8.28, 0.032, 5.455], [10.24, 0.427, 9.921], [6.989, 1.859, 11.862], [4.163, 5.335, 10.976], [8.997, 0.032, 8.951], [7.294, 0.417, 11.33], [2.064, 6.745, 11.841], [6.719, 10.214, 5.86], [3.318, 1.574, 5.601], [5.481, 2.404, 7.385], [0.961, 1.675, 11.934], [1.422, 1.198, 13.422], [8.514, 4.124, 5.986], [2.269, 0.749, 9.719], [6.064, 8.851, 5.235], [8.413, 6.68, 11.948], [7.055, 7.535, 12.195], [1.253, 4.799, 7.696], [3.674, 6.411, 12.076], [6.084, 1.903, 21.762], [8.818, 8.916, 19.479], [7.549, 1.901, 23.155], [8.233, 8.957, 14.467], [9.987, 3.68, 19.963], [0.831, 5.403, 21.765], [0.831, 8.908, 21.762], [0.834, 1.906, 21.772], [8.807, 8.916, 21.564], [3.595, 7.157, 23.521], [6.52, -0.255, 16.253], [1.896, 2.347, 14.437], [7.437, 3.681, 19.712], [6.401, 3.649, 23.584], [3.558, 8.918, 21.566], [0.809, 7.344, 18.094], [5.019, 8.906, 18.035], [3.593, 3.655, 23.532], [4.971, 7.152, 22.056], [7.554, 5.4, 23.154], [7.12, 1.99, 17.95], [1.156, 7.156, 23.574], [8.809, 1.904, 21.573], [4.965, 0.154, 22.054], [5.945, 3.648, 18.203], [0.001, 6.863, 16.234], [2.276, 0.211, 19.345], [10.215, 0.156, 22.057], [9.998, 7.059, 19.827], [3.422, 2.53, 15.835], [3.368, 8.927, 19.357], [6.406, 7.151, 23.58], [3.217, 5.461, 19.511], [5.867, 7.013, 18.139], [7.554, 8.905, 23.151], [5.886, 0.329, 18.106], [9.854, 0.205, 19.974], [4.754, 0.29, 19.87], [2.303, 5.403, 23.151], [6.081, 8.903, 21.766], [2.302, 1.905, 23.159], [8.841, 3.655, 23.528], [4.546, 1.929, 17.766], [1.149, 0.153, 23.583], [2.065, 3.603, 19.82], [2.999, 0.357, 16.012], [10.041, 2.138, 17.971], [7.477, -0.105, 19.212], [8.84, 0.153, 23.529], [2.208, 7.212, 19.722], [4.712, 7.124, 19.901], [8.491, 5.385, 19.508], [6.398, 0.154, 23.58], [5.262, 6.984, 15.982], [3.591, 0.156, 23.528], [1.153, 3.657, 23.586], [10.218, 7.156, 22.052], [8.631, 1.834, 19.391], [8.741, 5.962, 16.301], [10.217, 3.653, 22.06], [4.6, 5.396, 18.058], [8.808, 5.406, 21.568], [8.845, 7.157, 23.521], [3.561, 5.401, 21.568], [2.302, 8.908, 23.149], [3.558, 1.908, 21.574], [4.966, 3.65, 22.059], [7.179, 5.308, 17.746], [6.082, 5.399, 21.769], [3.285, 1.904, 19.451], [9.67, 4.974, 17.862], [4.686, 3.583, 19.867], [10.034, 8.931, 17.949], [7.447, 3.117, 13.974], [2.67, 0.148, 13.208], [5.063, 8.998, 14.348], [1.69, 5.35, 18.021], [3.095, 4.559, 15.502], [5.394, 4.516, 13.406], [5.717, 2.706, 13.057], [2.225, 8.649, 17.691], [7.462, 7.23, 19.442], [8.234, 5.147, 12.421], [7.549, 7.689, 16.802], [9.684, 9.375, 13.255], [0.17, 0.298, 14.098], [8.626, 10.245, 12.05], [4.856, 5.318, 15.093], [0.978, 0.191, 17.479], [0.707, 3.674, 18.402], [5.336, 3.752, 16.113], [2.074, 2.524, 17.534], [4.735, 1.811, 14.319], [2.08, 8.298, 14.754], [1.386, 6.058, 14.548], [3.272, 9.612, 14.648], [6.63, 8.665, 15.403]]}, "run_times": ["melt and quench of 2 cells with the learned potential PET-MAD, 64 runs (169 atoms): 3,051 to 6,367 s each on 4 vCPUs (AMD EPYC).", "r²SCAN relaxation, 128 runs (169 atoms): 98 to 828 s each on 16 vCPUs (AMD EPYC, Intel Xeon).", "HSE06 single point, 3 runs (169 atoms): 492 to 898 s each on 16 vCPUs (AMD EPYC, Intel Xeon)."]}